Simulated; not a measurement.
{"series": "Substitutes for C, and its vacancy, at the threading edge (a-type) dislocation in 4H-SiC", "what_changes": "the defect", "about": "These values are gathered from the members' own records, and the series may have further members that aren't given here. A pair of members is compared in the methods that have both. The methods disagree on it if two put it in opposite orders, each by more than any stated margin, and it's otherwise too close to tell if one is within that margin. Signs are counted likewise. A percentage is null where the mean size is within the margin. Agreement between methods doesn't show that they're right.", "quantities": [{"quantity": "the binding energy at the best place found, with the Fermi level at mid-gap unless a note says otherwise, in eV (positive for attraction)", "methods_and_checks": ["Plane-wave PAW DFT, on periodic arrays of dislocations 1 to 4 nm apart. r²SCAN relaxed the structures, and the other methods are single points. This kind of calculation missed its small check against measurements. In Si, r²SCAN binds neutral O 44% and neutral B 90% more strongly than measured, and neutral Au 53% more weakly, though measurements average over sites. A weaker check of sites, mostly against images of nitride alloys, passed with 9 of 10: in eight cases in GaN, AlN and diamond (four from one experiment) r²SCAN puts the solute on the observed side of the core, as its size alone would, and in GaN it picks the dislocation that gathers more Al, but not the one that gathers more Mg. Binding energies in other hosts, and the charge levels, are unchecked."], "members": [{"member": "vacancy", "note": "Its charge is 0 at the core and +2 in the perfect crystal. In r²SCAN the clean cell would itself take up charge at that Fermi level, so the neutral line isn't the true reference there. Its record lists other doubts.", "r²SCAN": 5.35, "HSE06": 5.16, "dielectric-dependent r²SCAN hybrid": 5.31}, {"member": "B", "note": "Its charge is +1 at the core and −1 in the perfect crystal. In r²SCAN the clean cell would itself take up charge at that Fermi level, so the neutral line isn't the true reference there. Its record lists other doubts.", "r²SCAN": 2.64, "HSE06": 2.99, "dielectric-dependent r²SCAN hybrid": 2.74}, {"member": "N", "note": "Its charge is −1 at the core and +1 in the perfect crystal. In r²SCAN the clean cell would itself take up charge at that Fermi level, so the neutral line isn't the true reference there. Its record lists other doubts.", "r²SCAN": 2.36, "HSE06": 2.05, "dielectric-dependent r²SCAN hybrid": 2.23}, {"member": "O", "note": "Its charge is 0 at the core and +2 in the perfect crystal. In r²SCAN the clean cell would itself take up charge at that Fermi level, so the neutral line isn't the true reference there. Its record lists other doubts.", "r²SCAN": 4.82, "HSE06": 4.58, "dielectric-dependent r²SCAN hybrid": 4.79}, {"member": "F", "note": "Its charge is 0 at the core and +1 in the perfect crystal. In r²SCAN the clean cell would itself take up charge at that Fermi level, so the neutral line isn't the true reference there. Its record lists other doubts.", "r²SCAN": 5.48, "HSE06": 5.34, "dielectric-dependent r²SCAN hybrid": 5.55}, {"member": "Si", "note": "In r²SCAN the clean cell would itself take up charge at that Fermi level, so the neutral line isn't the true reference there. Its record lists other doubts.", "r²SCAN": 5.67, "HSE06": 5.61, "dielectric-dependent r²SCAN hybrid": 5.6}, {"member": "P", "note": "Its charge is 0 at the core and +1 in the perfect crystal. In r²SCAN the clean cell would itself take up charge at that Fermi level, so the neutral line isn't the true reference there. Its record lists other doubts.", "r²SCAN": 4.02, "HSE06": 3.81, "dielectric-dependent r²SCAN hybrid": 3.91}, {"member": "S", "note": "Its charge is 0 at the core and +2 in the perfect crystal. In r²SCAN the clean cell would itself take up charge at that Fermi level, so the neutral line isn't the true reference there. Its record lists other doubts.", "r²SCAN": 4.49, "HSE06": 4.24, "dielectric-dependent r²SCAN hybrid": 4.38}, {"member": "Cl", "note": "Its charge is +1 at the core and +3 in the perfect crystal. In r²SCAN the clean cell would itself take up charge at that Fermi level, so the neutral line isn't the true reference there. Its record lists other doubts.", "r²SCAN": 6.16, "HSE06": 5.92, "dielectric-dependent r²SCAN hybrid": 6.12}], "agreement": {"margin": 0.03, "all methods": {"on_each_member's_sign": {"agree": 9, "disagree": 0}, "on_each_pair's_order": {"agree": 36, "disagree": 0}}, "HSE06 against r²SCAN": {"on_each_member's_sign": {"agree": 9, "disagree": 0}, "on_each_pair's_order": {"agree": 36, "disagree": 0}, "mean_difference": -0.143, "mean_absolute_difference_as_percent_of_the_mean_size": 4.9, "mean_absolute_difference_in_changes_between_members_as_percent_of_their_mean_size": 12.3}, "dielectric-dependent r²SCAN hybrid against r²SCAN": {"on_each_member's_sign": {"agree": 9, "disagree": 0}, "on_each_pair's_order": {"agree": 36, "disagree": 0}, "mean_difference": -0.04, "mean_absolute_difference_as_percent_of_the_mean_size": 1.7, "mean_absolute_difference_in_changes_between_members_as_percent_of_their_mean_size": 5.9}}}]}